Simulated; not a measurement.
{"formula": "LiErS2", "space_group": "R-3m", "property": "Seebeck coefficient against doping and temperature", "of": {"carriers": "electrons"}, "method": {"name": "Boltzmann equation at a constant relaxation time, on r²SCAN's bands with spin–orbit coupling", "program": "VASP 6.6.1 and BoltzTraP2 26.3.1", "known_error": "In our only tests with gaps over 1 eV in r²SCAN, on three oxides and TiCoSb, whose gaps reach 2.2 eV, it fell short of all 14 measured coefficients, typically by a third."}, "notes": ["The bands are VASP's, with its own PAW files, since our DFT code can't give spin–orbit coupling with the PAW files that we made to hold 4f in the core. So their gap without the coupling can differ from the ground state's.", "BoltzTraP2 interpolated the bands from 296 k-points that symmetry leaves distinct, and misses further points near the edges by about 1 meV.", "Each mass is that of one parabolic band with as many electrons and the same conductivity or Seebeck coefficient.", "The values without an axis are for grains of all orientations side by side.", "While one sign of carrier conducts, the coefficient depends on how the relaxation time changes with energy, and not on its length. The second set of values has scattering in proportion to the density of states, which in doped crystals missed measurements by more, nearly always falling short, and sometimes had the wrong sign.", "The highest power factor is sought among the dopings of 10¹⁷ to 10²¹ per cm³ that give the coefficient the carriers' own sign, and leave the Fermi level within 0.5 eV of the gap.", "Doping only moves the Fermi level in the static crystal's bands, which is crude at 10²¹ per cm³. Phonon drag and polarons are left out, and whether the crystal can be so doped or so heated isn't calculated.", "The remaining notes are on the crystal's structure and ground state.", "Er is calculated as trivalent, with its 4f electrons held in the core, so their moment and levels are left out. Its PAW file is pslibrary's, regenerated with an added f projector that was set by agreement with VASP.", "The gap in r²SCAN is usually too narrow, but the 4f levels that are left out, above all Pr's and Tb's, can really lie inside a wide gap, and make the real one narrower still."], "caution": "The crystal's structure or ground state is in some doubt; see the notes after the results.", "structure": {"cell": {"a": 3.865, "c": 18.463}, "sites": [["Li", "3a", 0, 0, 0], ["Er", "3b", 0, 0, 0.5], ["S", "6c", 0, 0, 0.2493]], "relaxed_in": "r²SCAN", "starting_structure": "a calculated one from the Materials Project"}, "values": {"net_doping_per_cm3": [1e+18, 1e+19, 1e+20, 1e+21], "seebeck_coefficient_microvolt_per_K": {"300 K": [-515, -319, -140, -37], "600 K": [-606, -408, -217, -72], "900 K": [-660, -462, -268, -104]}, "seebeck_coefficient_with_scattering_by_density_of_states_microvolt_per_K": {"300 K": [-465, -271, -103, -19], "600 K": [-556, -359, -172, -41], "900 K": [-608, -410, -218, -63]}, "seebeck_coefficient_by_axis_microvolt_per_K": {"a": {"300 K": [-516, -320, -140, -38], "600 K": [-607, -410, -219, -75], "900 K": [-662, -465, -271, -108]}, "c": {"300 K": [-514, -317, -138, -34], "600 K": [-602, -405, -214, -66], "900 K": [-653, -455, -261, -93]}}, "conductivity_over_relaxation_time_1e18_per_ohm_m_s": {"300 K": [0.06, 0.6, 5.9, 53], "600 K": [0.058, 0.58, 5.7, 52], "900 K": [0.056, 0.56, 5.5, 51]}, "conductivity_over_relaxation_time_by_axis_1e18_per_ohm_m_s": {"a": {"300 K": [0.065, 0.65, 6.4, 58], "600 K": [0.063, 0.63, 6.3, 58], "900 K": [0.061, 0.61, 6.1, 57]}, "c": {"300 K": [0.05, 0.5, 4.9, 41], "600 K": [0.048, 0.47, 4.7, 40], "900 K": [0.045, 0.45, 4.4, 38]}}, "fermi_level_above_the_conduction_band_bottom_eV": {"300 K": [-0.09, -0.03, 0.05, 0.28], "600 K": [-0.24, -0.11, 0.02, 0.28], "900 K": [-0.4, -0.22, -0.03, 0.26]}, "conductivity_mass_in_electron_masses": {"300 K": [0.47, 0.47, 0.48, 0.54], "600 K": [0.49, 0.49, 0.49, 0.54], "900 K": [0.5, 0.51, 0.51, 0.56]}, "seebeck_mass_in_electron_masses": {"300 K": [1.2, 1.2, 1.2, 1.2], "600 K": [1.2, 1.2, 1.2, 1.2], "900 K": [1.2, 1.2, 1.2, 1.3]}, "highest_power_factor_over_relaxation_time_1e10_W_per_m_K2_s": {"300 K": 12, "600 K": 32, "900 K": 57}, "doping_at_that_power_factor_per_cm3": {"300 K": 1e+20, "600 K": 3e+20, "900 K": 6e+20}, "seebeck_coefficient_at_that_power_factor_microvolt_per_K": {"300 K": -135, "600 K": -134, "900 K": -136}, "gap_of_these_bands_eV": 2.4}, "ground_state": {"method": "r²SCAN", "program": "our DFT code", "energy_above_hull_meV_per_atom": 0, "magnetic_order_without_4f_moments": "none"}, "notes_on_the_results": {"notes": ["The bands have a gap of 2.40 eV, against a gap of 2.42 eV without spin–orbit coupling. The 4f electrons of Er are held in the core. That leaves out their moments, which would scatter the carriers, and their levels, which may lie in the gap and trap them.", "Within 0.3 eV of their bottom, the conduction bands have minima at the zone-boundary point k = (0, 0.5, 1) (3 valleys). Here k is in the reciprocal axes of the conventional cell. Valleys with a barrier of under 15 meV between them count as one.", "The remaining notes are on the crystal's structure and ground state.", "Only estimates put some other structures of this formula higher, so one may still be lower. They rest partly on a stored DFT result in VASP's r²SCAN, shifted by a fit to the scale of our DFT code's r²SCAN, and partly on a structure that a learned potential relaxed, and DFT didn't."]}, "run_times": {"this_property": ["VASP, r²SCAN single point, 2 runs (4 atoms): 24 s (64 k-points, light settings) and 85 s (256 k-points) on 4 vCPUs (AMD EPYC).", "VASP, r²SCAN single point with band energies, 3 runs (4 atoms, 108 k-points): from 50 s (bands at 15 k-points) to 2.1 min (bands at 136 k-points) on 4 vCPUs (AMD EPYC), summing to 4.0 min.", "VASP, r²SCAN+SOC single point with band energies, 3 runs (4 atoms, 108 k-points): from 2.8 min (bands at 58 k-points) to 6.4 min (bands at 142 k-points) on 16 vCPUs, summing to 14 min.", "BoltzTraP2, band interpolation and Boltzmann transport (4 atoms, 4 bands, 296 irreducible k-points): 6 s on 4 vCPUs (AMD EPYC).", "BoltzTraP2, band interpolation and search for valleys (4 atoms, 4 bands, 296 irreducible k-points): 4 s on 4 vCPUs (AMD EPYC).", "Together these used 4.0 vCPU-hours."]}}